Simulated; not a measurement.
{"formula": "Yb4As2O", "space_group": "I4/mmm", "property": "optical response and colour of a metal", "method": {"name": "r²SCAN", "program": "dft", "known_error": "In our tests on 21 metals, its reflectance near 633 nm missed the measured one by 4 percentage points in the median, but by 19 to 28 in copper, TiN and AuAl₂, and in an earlier test by 38 in VN."}, "notes": ["The spectrum is that of independent particles, without local fields or spin–orbit coupling. The free electrons' damping isn't calculated, but taken as 0.1 eV. The transitions between bands are smeared by 0.1 eV, and their lifetimes, which would smooth peaks and dips, are left out.", "A reflectance is a flat surface's at normal incidence, and the colour is that of its mirror reflection in daylight. They and ε are means over polarisations. The film is free-standing and has that mean ε, and the sunlight is AM1.5G. The sphere is far smaller than the wavelength, and a value for a range is a mean over photon energy. The dip is the lowest clear local minimum from 390 to 750 nm, and its place is only rough.", "Correlation, which makes the electrons of a narrow f band heavier, is left out, so the real plasma energies are probably lower. r²SCAN misplaces the f levels of Yb, so the transitions from or to them are unreliable.", "The remaining notes are on the crystal's structure and ground state.", "r²SCAN binds trivalent Yb too weakly, by about 0.6 eV for each Yb atom beyond its usual error, and divalent YbCl₂ by 0.4, in our tests against measurement."], "caution": "Some of these results are doubtful; see the notes after them.", "structure": {"cell": {"a": 4.504, "c": 15.134}, "sites": [["Yb", "4c", 0, 0.5, 0], ["Yb", "4e", 0, 0, 0.1717], ["As", "4e", 0, 0, 0.3644], ["O", "2a", 0, 0, 0]], "relaxed_in": "r²SCAN", "starting_structure": "a calculated one from the Materials Project"}, "values": {"unscreened_plasma_energy_of_free_electrons_eV": null, "polarisation_of_plasmon_and_onset": "none, as they are those of the mean ε", "lowest_plasmon_eV": null, "interband_onset_eV": null, "reflectance_percent": {"450 nm": 27, "550 nm": 22, "633 nm": 25, "650 nm": 26}, "permittivity_at_633_nm": {"ε1": 3.6, "ε2": 5.3}, "dip_in_reflectance": {"wavelength_nm": 580, "reflectance_percent": 21}, "interband_ε2": {"0.5 eV": 18, "0.75 eV": 16, "1 eV": 18, "1.25 eV": 14, "1.5 eV": 8.2, "2 eV": 4.9, "3 eV": 4.9, "5 eV": 8.3}, "colour_CIELAB": {"L*": 55, "a*": 3, "b*": -7, "C*": 8}, "sunlight_absorbed_by_an_opaque_piece_percent": 66, "daylight_through_a_10_nm_film_percent": 64, "width_of_hyperbolic_range_eV": 0.0, "absorption_of_a_small_sphere_in_water_um2_per_um3": {"400 to 700 nm": 11, "700 to 1350 nm": 9.5}, "mean_interband_ε2_from_800_to_2500_nm": 15}, "ground_state": {"method": "r²SCAN", "program": "dft", "energy_above_hull_meV_per_atom": 22, "magnetic_order": "none"}, "notes_on_the_results": {"notes": ["In this method it is a semimetal, whose few free carriers depend on how the Fermi level is smeared. Their plasma energy comes out about 0.7 eV (0.8 across c and 0.5 along c), which is too rough to count as a value, and the plasmon gets none either.", "Up to 8 eV, the mean ε₂ of the transitions between bands has a local peak of 11 at 3.7 eV. It is already over 1 at 0.3 eV, the lowest energy that is looked at, so no onset is given.", "At 633 nm, depending on the polarisation, it reflects 26% across c and 22% along c, a contrast of 3 points by the unrounded values.", "Between 0.5 and 5 eV, a small sphere of it in water absorbs with its most prominent peak at 1.93 eV, where its cross-section for each volume is 14 μm² per μm³ and ε is 3.1 + 4.9i for the polarisation that absorbs most. By 5 eV that cross-section has risen further, to 41. The sphere's plasmon needs ε₁ near −3.5 and a small ε₂.", "From 6.02 eV to 6.93 eV, ε₁ is negative for one polarisation and positive for another, and that is the widest of several such stretches. But to count as hyperbolic it has to be larger in size than ε₂ in both, and no such range is 0.05 eV wide. Within that stretch it comes nearest at 6.76 eV, where ε is −1.8 + 5.2i across c and 0.81 + 5.5i along c.", "The remaining notes are on the crystal's structure and ground state.", "r²SCAN puts ytterbium's filled 4f states too high, which often closes a gap. In that functional the crystal's electrons nearly fill whole bands, so the real one may well be a semiconductor.", "Spin–orbit coupling takes the ground state's density of states at the Fermi level from 0.14 to 1.02 per eV per atom. So large a change may come from a sharp peak, and is then unreliable."]}, "run_times": {"this_property": ["r²SCAN single point with independent-particle optics (7 atoms, 400 k-points, 64 empty bands): 27 min on 4 vCPUs (AMD EPYC)."]}}